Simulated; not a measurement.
{"formula": "PbMoO4", "space_group": "I4_1/a", "property": "relaxed structure and ground state", "method": {"name": "BLYP", "program": "dft", "in_general": "The crystal is relaxed with density functional theory in a plane-wave PAW code, using BLYP, a GGA functional, with spin. DFT starts from a learned potential's guess (PET-MAD or PET-OMat) where that lies near the starting structure, and from the starting structure too where the guess goes far. A few collinear magnetic orders are tried wherever a moment survives, and the relaxation keeps the starting symmetry unless such an order lowers it. All this is at 0 K, for perfectly ordered crystals, without zero-point energy, spin–orbit coupling, a Hubbard U or long-range dispersion forces.", "caveats": ["Spin–orbit coupling, which is left out, may narrow this gap. In our tests on 186 insulators with lead, pooled over methods from PBE and r²SCAN to hybrids and G₀W₀, it took 0.3 eV off the gap in the median, and up to 1.4."]}, "structure": {"origin_choice": 2, "cell": {"a": 5.578, "c": 12.517}, "sites": [["Pb", "4a", 0, 0.25, 0.125], ["Mo", "4b", 0, 0.25, 0.625], ["O", "16f", 0.1324, 0.0158, 0.704]], "relaxed_in": "BLYP", "starting_structure": "a measured one from the Crystallography Open Database", "before_relaxation": {"space_group": "I4_1/a", "origin_choice": 2, "cell": {"a": 5.431, "c": 12.106}, "sites": [["Pb", "4a", 0, 0.25, 0.125], ["Mo", "4b", 0, 0.25, 0.625], ["O", "16f", 0.1366, 0.0148, 0.7061]]}}, "values": {"volume_Å3_per_atom": 16.23, "density_g_per_cm3": 6.26, "formation_energy_eV_per_atom": -1.989, "band_gap_eV": 2.94, "least_direct_gap_eV": 3.02, "magnetic_order": "none"}, "measured": ["Measured at an unlisted temperature: a = 5.431 Å and c = 12.106 Å (Leciejewicz, Zeitschrift für Kristallographie 121, 158, 1965; COD 9008105). The relaxed volume is 9.1% larger. In the measured cell, the relaxed fractional coordinates put every atom within 0.04 Å of its measured place."], "notes_on_the_results": {"notes": ["Relaxed PbMoO₄: space group I4_1/a, 12 atoms in the primitive cell, 16.23 Å³ per atom, 6.26 g/cm³", "Neighbours: Pb has 8 O (4 at 2.71 and 4 at 2.72 Å) [PbO₈ triangular dodecahedron]. Mo has 4 O at 1.80 Å [MoO₄ tetrahedron]. O has 1 Mo at 1.80 Å and 2 Pb at 2.71 and 2.72 Å. The shortest Pb–Mo distance is 3.94 Å.", "Formation energy: −1.989 eV per atom, from fcc Pb (space group Fm-3m), bcc Mo (space group Im-3m) and O₂ molecules.", "Magnetism: no moments survive from a start with parallel spins.", "Band gap (BLYP): 2.94 eV, indirect, from a point near k = (0.36, 0.37, 0) to a point near k = (0.48, 0.04, 0). The least direct gap is 3.02 eV, at a point near k = (0.46, 0.04, 0). Spin–orbit coupling, which is left out, may narrow this gap. In our tests on 186 insulators with lead, pooled over methods from PBE and r²SCAN to hybrids and G₀W₀, it took 0.3 eV off the gap in the median, and up to 1.4. Here k is in the reciprocal axes of the conventional cell."]}, "run_times": {"this_calculation": ["BLYP single point (12 atoms, 75 k-points, spin-polarised): 10 s on 4 vCPUs (Intel Xeon).", "BLYP relaxation (12 atoms, 75 k-points, 11 steps): 24 s on 4 vCPUs (Intel Xeon).", "BLYP relaxation (12 atoms, 200 k-points, 2 steps): 4 s on 16 vCPUs (Intel Xeon).", "BLYP single point with band energies, 2 runs (12 atoms, 4×4×4 k-mesh): 6 s (bands at 46 k-points) and 6 s (bands at 21 k-points) on 4 vCPUs (Intel Xeon).", "Together these used 4.1 vCPU-minutes."]}}